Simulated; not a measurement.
{"film": "Co", "face": "Co(0001)", "precursor": "Co(acac)2", "co_reactants": ["HCHO"], "abbreviations": {"Hacac": "acetylacetone (enol), C5H8O2", "acac": "acetylacetonate, C5H7O2"}, "about": "A calculated cycle of thermal atomic layer deposition (ALD), in growth on one face of the film itself, so it says nothing of nucleation on another material. Its values are calculated, and use a measurement only where they say so. The precursor and the process may never have been tried, and volatility wasn't calculated. * marks an adsorbed species, (g) a gas and (s) a solid. Formulas show which atoms are joined, and no multiple bonds.", "caveat": "In rev-vdW-DF2's tests of this slab with Cl, CO and an adatom, a finer k-mesh than the energies' moved an energy of adsorption by up to 0.02 eV (1.2%), a wider cell (where the site was the same) by 0.01 eV (0.7%), and more held layers by 0.02 eV (0.9%), where the percentages are of those energies' mean size. r²SCAN+rVV10 makes the clean slab a stronger magnet than rev-vdW-DF2 does (1.80 μB an atom against 1.67), and can stand apart on it: counted from CH₄ and H₂, it puts a C atom 0.67 eV higher, against at most 0.13 on the pure metals without spin.", "series": ["Thermal ALD on Co(0001) with HCHO, in which the metal's precursor changes", "Thermal ALD on Co(0001) from Co(acac)2, in which the co-reactant changes", "Thermal ALD from Co(acac)2 and HCHO, in which the film or its face changes"], "conditions": "Co(acac)2 at 10 Pa for 2 s, then HCHO at 100 Pa for 10 s, each followed by 5 s in vacuum.", "method": {"slab": "The slab was cut from the crystal at rev-vdW-DF2's lattice (a = 2.478, c = 4.003 Å), and is 6.0 Å thick, with its lowest 50% of atoms held. It's a magnet in rev-vdW-DF2, with up to 1.7 μB on an atom, and the learned potentials that proposed its structures take no spin.", "dft": "Plane-wave PAW DFT in our DFT code. Each adsorbed fragment and each step was calculated alone on a slab about 11 to 14 Å wide. Learned potentials proposed poses and paths, and rev-vdW-DF2 gave the structures and the adsorbates' harmonic vibrations. r²SCAN+rVV10, optB88-vdW and RPBE are single points on those. optB88-vdW is close kin to rev-vdW-DF2, so their agreement shows little. RPBE has no dispersion, and can leave a molecule unbound on those structures, which acts as a false barrier to its landing, so its kinetics means little for bulky precursors.", "network": "The steps were listed by rule: the loss of each ligand, the scissions of small fragments, chosen transfers of H and of ligands, and the ways to volatile products. A step outside that list may be faster. A metal complex or silane that any of our cycles doses is taken only in the pose in which it lands, even where a step makes it on the face. Some have a form that is lower by 0.2 to about 2 eV, so such a step can be far too slow. A larger ligand breaks down only by the one or two routes that a rough search with the learned potential PET-MAD found easiest, and takes H in one order. That choice matters: for one Ru precursor, adding other cycles' carbon fragments cut the growth 7 to 600 times, and the precursor's own deposition thousands of times.", "rates": "Harmonic transition-state theory, on the adsorbates' own modes less a saddle's lowest, with those under 50 cm⁻¹ raised to that, and ideal gases with their full entropy. There's no tunnelling, and equivalent paths count once. Diffusion and a molecule's landing in its adsorbed state are assumed to have no barrier. An atom joins or leaves a solid, with no barrier, as a bare adatom. On a flat face a lone one usually lies well above the solid, so the last ligand may leave more easily at a real step or island. A metal atom can also do so with one of the face's O, as at a kink, and in a further run with one halogen. Either can give etching, which may or may not be real. Where DFT's layers of a compound film's own elements, or of Al or Zn, gather into islands, atoms also pass straight between those and the solids, which can speed etching as well as growth, though a step's values are a lone adatom's. Other atoms first have to leave theirs.", "simulation": "Our own mean-field rate equations, with 15 sites a nm² and nothing fitted to measurements, ran from the clean face for up to 100 cycles. Residues can go on building up for thousands, so even a growth that isn't marked as still changing may later fall, or stop. By-products never return, one with a metal, Si or B but no C or H leaves no faster than its vapour pressure in that functional allows (where it isn't also a reactant, and the calculated solids and 100 Pa of O2 can make it up; RPBE's is often many powers of ten above the others', and can give false etching), and the face keeps its structure. In a cycle, residues stay on top and block the face, and a solid that their chemical potentials favour is only noted. The precursor was also run by itself, on the steps that all its cycles on this face share, and once more with its metal's carbides, nitrides, oxides and phosphides free to grow and one atomic layer of the film within reach. Any carbon of its own can also become graphite, with no barrier, in a third such run, and in no other. In those three its own O, and its N except on a nitride, are crowded as its other fragments are. No other solid has a surface of its own, so the model can miss the growth of an oxide that ends a real window. The cycles ended sooner only where they repeated exactly, or were very slow to integrate. Any others are marked as still changing if their deposit varied by over 5% plus 0.005 atoms a nm² in the last 30, unless they swing. A swing's mean can depend on the time steps. Bare foreign adatoms that are under 1e-20 a site name no solid, unless the face also holds islands of them, or bare carbon chains.", "crowding": "A fragment's binding weakens as in DFT's layers of it, or of one with the same two or more atoms other than H, and steeply beyond the densest, which a small cell can make too sharp for a large ligand. Any other, and NH3, is raised by the layer's spreading pressure times its van der Waals footprint, and if it's volatile by at most its binding. Any attraction in DFT's layers is left out, unless single atoms gather into islands. A gas with a calculated vapour pressure counts as volatile above 1e-4 Pa, a sharp switch that can itself start or stop the growth. Only this cycle's own layers lend their curves, so another cycle on this face may crowd the same fragment differently. A molecule that may lie on top of the layer takes almost no room, so one that evaporates slowly can pile up past a layer. A metal complex's saddle is raised as its reactants are, and any other by the mean of its two sides. There are no hydrogen bonds between unlike species, so NH3 and H2O are hindered too much. In 5678 of our rev-vdW-DF2 calculations of a fragment or a saddle in a layer of another, made after this rule was chosen, the mean rise was 0.52 eV, and 0.80 eV by this rule, whose mean error was 0.50 eV (77% of the rises' mean size). 40% of those layers were of O, CO, Cl or F, and 75% on pure metals. A full layer can jam, since a step's products need their whole size in it, which can give a false lack of growth. Growth can be very sensitive to those sizes: making one residue 7% smaller cut one cycle's a hundredfold, and giving fragments that differ only in H their own sizes, in place of one, moved some onsets by over 200 K, in several functionals alike. The model also assumes that H crowds only H, that bare metal atoms crowd only each other, that a co-reactant's own O, N, halogen, Si, B, Al or Zn species crowd only each other (but for O beside a halide or oxide precursor), and that all the rest crowd each other. In DFT's layers those groups do crowd each other. The assumption stands in for a real layer's defects and for reactions on top of it, so the groups' amounts can add up to more than a real face holds. One further run has a single group. Where a layer was calculated in two cells, and its lone fragment binds more strongly in the wider one than in the narrower, that gain is left out, as is any smaller repulsion."}, "checks_against_measurements": ["This model missed our pass mark against published processes (70% of each outcome right, and temperatures within 50 K, better than guessing their median and 75% in order). So did an earlier version, whose cases guided its changes. It ran at its own doses, on flat faces, and is fitted to no case, but wasn't built blind to any. Growth counted, self-limited or not, at any temperature that the paper tried, unless one foreign solid stayed favoured. The figures are rev-vdW-DF2's. Its new cases are too few for a pass. Of 6 processes that grew the metal, it grew it in 3, but all of those are just old cases with one more dose. In 6 that grew an oxide or a nitride, it grew no metal, but nothing else either. For 7 precursors, its temperatures of decomposition were a mean 219 K from the published ones (42% of the absolute temperature; +162 K with its sign), or 120 K (23%; +40 K) if their carbon can become graphite, against 85 K for guessing their median. Many of the published ones are only upper bounds, and one is disputed. On the old cases, which are no test of the changes, it grew the metal in 19 of the 24 that did (RPBE in 4, and rev-vdW-DF2 in 2 if every adsorbate crowds every other), and wrongly in 3 of the 11 that didn't. It was off by 78 K (16%; +58 K) in 18 lowest reported temperatures of growth, against 47 K for guessing, and by 267 K (50%; +255 K) in 8 of decomposition, or 126 K (24%; +37 K) with graphite, against 86 K. Temperatures outside 50 to 650 °C count as those ends, and without graphite 9 of the 15 precursors didn't decompose below 650 °C. Most of the processes that grew the metal burn the ligands of Ru, Rh or Ir, and none confirms the model's growth from a chloride, or of a silicide or an aluminide.", "The model also missed our pass mark on published processes for Co, Cu, Ni, Pt, W and four nitrides, with no silicide or aluminide among them. They were listed beforehand, but the model was then changed after runs on closely related cycles, and a few weren't calculated. In rev-vdW-DF2 it grew the metal in 13 of 15 that did (7 if every adsorbate crowds every other, and 4 in RPBE), though two of those were only a Cu precursor's own decomposition. The count stayed at 13 until more of nitrogen's steps were added, which made it 14, but that came after these results had been seen, so the gain is no test. It grew the metal in just 2 of 12 more that had been set aside as poorer tests. It grew a conducting nitride in 2 of 10 that did, and only from 450 °C. Of 28 that gave an oxide, another nitride or nothing, it wrongly grew the conductor in 11 (4 with that crowding), and nothing in 14. With O₂ or O₃ as the only co-reactant, all 12 processes of Co, Cu, Ni and W really gave oxides, but it gave the metal in 7. It was off by a mean 122 K (23% of the absolute temperature; +89 K with its sign) in 11 lowest reported temperatures of growth, most of all on the nitrides, against 79 K for guessing their median. In 11 temperatures of decomposition, many only bounds and none on Cu or Ni, it was off by 264 K (51%; +264 K), or 135 K (26%; +84 K) with graphite, against 66 K. Those figures count as 650 °C the 2 that didn't grow below that, and the 7 that didn't decompose (1 with graphite).", "Against the tabulated enthalpies of 26 whole reactions of 12 precursors (halides, carbonyls and RuO₄), for each molecule of precursor, the mean absolute error was 1.57 eV (47% of the mean size) in rev-vdW-DF2, 1.59 (47%) in r²SCAN+rVV10, 1.94 (57%) in optB88-vdW and 1.76 (52%) in RPBE. Every one was too far uphill in every method, so the methods' spread doesn't show this error. VASP repeated three of them in all but RPBE, and was a further 0.05 to 0.36 eV uphill (2% to 13% of the error). In rev-vdW-DF2, 93 differences between them of over 0.3 eV (5.1 on average) were 15% off, and 95% had the right sign. So rev-vdW-DF2 missed our pass mark (0.5 eV and 15%). For 3 that burn two precursors' ligands, the mean absolute error was 5.53 eV (8.9% of the mean size) in rev-vdW-DF2, 4.46 (7.1%) in r²SCAN+rVV10, 5.67 (9.1%) in optB88-vdW and 4.88 (7.8%) in RPBE. So rev-vdW-DF2 missed our pass mark (the same).", "Against 15 barriers of small molecules on Ru, Rh, Ir and NiAl, derived from measurements (three are those of functionals that match molecular beams, one of them RPBE), the mean absolute error was 0.41 eV (46% of the mean size) in rev-vdW-DF2, 0.50 (55%) in r²SCAN+rVV10, 0.35 (39%) in optB88-vdW and 0.16 (18%) in RPBE. On average rev-vdW-DF2 put the 7 from the gas 0.56 eV (77%) too low, the 5 splittings on the surface 0.29 eV (31%) too low and the 3 recombinations 0.28 eV (22%) too high. In rev-vdW-DF2, 29 differences between them of over 0.2 eV (0.87 on average) were 58% off, and 86% had the right sign. So rev-vdW-DF2 missed our pass mark (0.2 eV and 25%, with differences under 50% off and 85% right in sign). RPBE met it. Trends between faces are barely tested. No measured case had a halogen, a precursor or a large ligand, or was on Mo or a silicide.", "Against 9 binding energies of H, O and small molecules on Ru, Rh and Ir, derived from measurements, the mean absolute error was 0.33 eV (29% of the mean size) in rev-vdW-DF2, 0.49 (43%) in r²SCAN+rVV10, 0.33 (29%) in optB88-vdW and 0.29 (25%) in RPBE. In rev-vdW-DF2, all of them were too strong. RPBE's error is mostly that of NH₃ and two alkanes, which it binds too weakly or not at all. In rev-vdW-DF2, 7 differences between them of over 0.2 eV (0.61 on average) were 25% off, and 100% had the right sign. So rev-vdW-DF2 missed our pass mark (0.2 eV and 25%, with differences under 50% off and 85% right in sign). Trends between faces are barely tested. No measured case had a halogen, a precursor or a large ligand, or was on Mo or a compound."], "this_network": {"fragments": 59, "steps": {"with a saddle": 78, "with no saddle on their lowest proposed path": 3, "with an estimated top": 4}, "layers": 11}, "how_steps_are_given": "Each functional's list is the reaction energy and the barrier (electronic, in eV), and log10 of the rate constant per second at 200, 300 and 400 °C. All are for the bare face, and count from reactants that lie apart, so crowding changes them. A rate is the constant times each reactant's coverage, and a landing's is for one site at its dose's pressure. The bonds and the prefactor are rev-vdW-DF2's, and the prefactor goes with the electronic barrier at 300 °C. The lists of fastest steps rank only scissions, chosen transfers and desorption, and not additions or most other reverse steps, which may be faster.", "cycle": {"simulation": "rev-vdW-DF2's at 400 °C", "outcome": "self-limited growth, with solid C favoured", "its last cycle's balance for each Co atom, to two figures, without traces but with side reactions, which an endless supply of gas can make huge": "Co(acac)2(g) + 57000 HCHO(g) → Co(s) + 0.96 CH3CCH(g) + 52 CO2(g) + 28 C2H2(g) + 57000 CO(g) + 57000 H2(g) + 0.34 H2O(g)", "route": "One closed route along that cycle's net flows, for one unit of Co. Others run beside it, so its net reaction needn't be the balance.", "net": {"reaction": "Co(acac)2(g) + 3 HCHO(g) → Co(s) + 3 C2H2(g) + 7 CO(g) + 7 H2(g)", "electronic energy, and free energy at 200, 300 and 400 °C with each gas at 1 bar, in eV": {"rev-vdW-DF2": [14.38, 3.62, 1.77, -0.08], "r²SCAN+rVV10": [16.02, 5.26, 3.41, 1.56], "optB88-vdW": [13.96, 3.2, 1.36, -0.5], "RPBE": [12.48, 1.72, -0.13, -1.99]}, "agreement": "The functionals disagree on the sign at 300 °C, where they differ by up to 3.54 eV, or 212% of its mean size.", "by_other_methods": {"about": "Enthalpy at 298 K, partly from measurement. The gases and the solid's free atoms are in each method, in Gaussians, with rev-vdW-DF2's vibrations. The atoms condense by their elements' measured enthalpies of sublimation (CRC Handbook, 2000), and a compound forms from its elements in rev-vdW-DF2. It has no spin–orbit coupling, whose lowering of a heavy atom would put deposition further downhill. No rate or simulation uses it. Against the tabulated enthalpies of 12 reductions of gaseous halides and oxides by H₂, the mean absolute error was 0.46 eV (20% of the mean size) in ωB97M-V, 0.55 (23%) in ωB97M(2) and 0.35 (15%) in CCSD(T). So ωB97M-V missed our pass mark (0.5 eV and 15%). On the 26 reactions by which the slabs' methods were checked, the mean absolute error was 0.72 eV (21% of the mean size) in ωB97M-V, 0.85 (25%) in ωB97M(2) and 0.32 (9.4%) in CCSD(T). On the 3 that burn ligands, the mean absolute error was 1.68 eV (2.7% of the mean size) in ωB97M-V, 1.68 (2.7%) in ωB97M(2) and 0.32 (2.1%) in CCSD(T) (on the 1 that gave a value). No scored case had Rh or Ir. The double hybrid ωB97M(2) can break down on Ni and Co complexes: it gives 4.0 eV for Ni(CO)4 → Ni + 4 CO, over twice CCSD(T)'s 1.9. No scored case had Co.", "enthalpy_at_25_°C_eV": {"ωB97M-V": 10.91, "ωB97M(2)": 10.75}}}, "doses": [{"dose": "Co(acac)2", "sum": "Co(acac)2(g) → Co(s) + 4 CO(g) + 7 H2(g) + 6 C*", "steps": [{"step": "Co(acac)2(g) → Co(acac)2*", "rev-vdW-DF2": [-2.58, 0.0, 3.7, 3.7, 3.6], "r²SCAN+rVV10": [-2.63, 0.0, 3.7, 3.7, 3.6], "optB88-vdW": [-2.51, 0.0, 3.7, 3.7, 3.6], "RPBE": [1.26, 1.26, -17.5, -15.1, -13.5]}, {"step": "Co(acac)2* → Co(CH3C(O)CHC(CH2)O)(acac)* + H*", "rev-vdW-DF2": [-0.37, 0.32, 10.5, 10.9, 11.2], "r²SCAN+rVV10": [-0.37, 0.38, 9.9, 10.4, 10.7], "optB88-vdW": [-0.29, 0.43, 9.4, 10.0, 10.4], "RPBE": [-0.11, 0.6, 7.6, 8.5, 9.1], "bonds_at_the_saddle": "C–H 1.46 Å", "log10_prefactor": 13.7}, {"step": "Co(CH3C(O)CHC(CH2)O)(acac)* → Co(acac)* + CH3C(O)CHC(CH2)O*", "note": "Its lowest proposed path only rose, with no saddle, so the barrier is a lower bound for that path.", "rev-vdW-DF2": [0.42, 0.75, 6.0, 7.2, 8.1], "r²SCAN+rVV10": [0.27, 0.29, 10.9, 11.3, 11.6], "optB88-vdW": [0.57, 0.84, 5.0, 6.5, 7.5], "RPBE": [0.26, 0.73, 6.1, 7.4, 8.2], "log10_prefactor": 13.8}, {"step": "Co(acac)* → Co(CH3C(O)CHC(CH2)O)* + H*", "rev-vdW-DF2": [-0.4, 0.44, 9.1, 9.8, 10.3], "r²SCAN+rVV10": [-0.47, 0.38, 9.8, 10.4, 10.8], "optB88-vdW": [-0.26, 0.45, 9.0, 9.7, 10.2], "RPBE": [-0.11, 0.32, 10.4, 10.9, 11.2], "bonds_at_the_saddle": "C–H 1.44 Å", "log10_prefactor": 13.7}, {"step": "Co(CH3C(O)CHC(CH2)O)* → Co* + CH3C(O)CHC(CH2)O*", "rev-vdW-DF2": [0.38, 0.68, 4.9, 6.2, 7.1], "r²SCAN+rVV10": [0.38, 0.38, 8.3, 9.0, 9.5], "optB88-vdW": [0.34, 0.62, 5.5, 6.7, 7.5], "RPBE": [0.35, 0.68, 4.8, 6.1, 7.0], "bonds_at_the_saddle": "Co–O 2.65 Å", "log10_prefactor": 12.1}, {"step": "CH3C(O)CHC(CH2)O* → CH2C(O)CHC(CH2)O* + H*", "times": "2", "rev-vdW-DF2": [-0.13, 0.78, 6.0, 7.2, 8.1], "r²SCAN+rVV10": [-0.29, 0.96, 4.1, 5.7, 6.8], "optB88-vdW": [-0.01, 0.84, 5.4, 6.7, 7.7], "RPBE": [0.14, 0.9, 4.7, 6.2, 7.2], "bonds_at_the_saddle": "C–H 1.51 Å", "log10_prefactor": 14.1}, {"step": "CH2C(O)CHC(CH2)O* → CH2C(O)CHC(CH)O* + H*", "times": "2", "rev-vdW-DF2": [0.21, 0.79, 6.2, 7.5, 8.4], "r²SCAN+rVV10": [0.13, 0.98, 4.2, 5.8, 7.0], "optB88-vdW": [0.27, 0.86, 5.5, 6.9, 7.8], "RPBE": [0.32, 0.91, 4.9, 6.4, 7.5], "bonds_at_the_saddle": "C–H 1.76 Å", "log10_prefactor": 14.5}, {"step": "CH2C(O)CHC(CH)O* → CH2C(O)CHC(C)O* + H*", "times": "2", "rev-vdW-DF2": [0.07, 0.61, 7.7, 8.7, 9.4], "r²SCAN+rVV10": [0.25, 0.79, 5.8, 7.1, 8.0], "optB88-vdW": [0.12, 0.66, 7.1, 8.2, 9.0], "RPBE": [0.15, 0.7, 6.7, 7.8, 8.7], "bonds_at_the_saddle": "C–H 1.65 Å", "log10_prefactor": 14.0}, {"step": "CH2C(O)CHC(C)O* → CC(O)CHCO* + CH2*", "times": "2", "rev-vdW-DF2": [0.73, 0.98, 3.9, 5.6, 6.8], "r²SCAN+rVV10": [1.36, 1.36, -0.2, 2.2, 3.9], "optB88-vdW": [0.77, 1.02, 3.5, 5.2, 6.5], "RPBE": [0.57, 1.0, 3.7, 5.4, 6.6], "bonds_at_the_saddle": "C–C 2.04 Å", "log10_prefactor": 14.2}, {"step": "CC(O)CHCO* → OCCHCO* + C*", "times": "2", "rev-vdW-DF2": [-0.1, 0.62, 6.8, 7.9, 8.6], "r²SCAN+rVV10": [0.21, 0.81, 4.8, 6.2, 7.2], "optB88-vdW": [-0.12, 0.62, 6.8, 7.9, 8.6], "RPBE": [0.04, 0.74, 5.5, 6.8, 7.7], "bonds_at_the_saddle": "C–C 1.92 Å", "log10_prefactor": 13.3}, {"step": "OCCHCO* → CHCO* + CO*", "times": "2", "rev-vdW-DF2": [-0.78, 0.45, 9.2, 10.0, 10.6], "r²SCAN+rVV10": [-0.72, 0.51, 8.6, 9.5, 10.1], "optB88-vdW": [-0.73, 0.47, 8.9, 9.8, 10.4], "RPBE": [-0.91, 0.27, 11.1, 11.5, 11.9], "bonds_at_the_saddle": "C–C 1.73 Å", "log10_prefactor": 13.9}, {"step": "CHCO* → CO* + CH*", "times": "2", "rev-vdW-DF2": [-0.47, 0.44, 8.9, 9.7, 10.2], "r²SCAN+rVV10": [-0.01, 0.66, 6.5, 7.7, 8.5], "optB88-vdW": [-0.53, 0.42, 9.1, 9.8, 10.3], "RPBE": [-0.51, 0.37, 9.6, 10.3, 10.7], "bonds_at_the_saddle": "C–C 1.76 Å", "log10_prefactor": 13.5}, {"step": "CO* → CO(g)", "times": "4", "rev-vdW-DF2": [1.79, 1.79, -2.8, 0.4, 2.6], "r²SCAN+rVV10": [1.69, 1.69, -1.8, 1.2, 3.3], "optB88-vdW": [1.71, 1.71, -2.0, 1.0, 3.2], "RPBE": [1.22, 1.22, 3.2, 5.3, 6.8], "log10_prefactor": 16.1}, {"step": "CH2* → CH* + H*", "times": "2", "rev-vdW-DF2": [-0.38, 0.19, 11.6, 11.9, 12.1], "r²SCAN+rVV10": [-0.24, 0.37, 9.7, 10.3, 10.7], "optB88-vdW": [-0.37, 0.22, 11.3, 11.6, 11.8], "RPBE": [-0.31, 0.25, 11.0, 11.4, 11.6], "bonds_at_the_saddle": "C–H 1.58 Å", "log10_prefactor": 13.5}, {"step": "CH* → C* + H*", "times": "4", "rev-vdW-DF2": [0.28, 1.03, 3.3, 5.1, 6.3], "r²SCAN+rVV10": [0.4, 1.22, 1.3, 3.4, 4.9], "optB88-vdW": [0.33, 1.09, 2.7, 4.5, 5.9], "RPBE": [0.44, 1.2, 1.6, 3.6, 5.1], "bonds_at_the_saddle": "C–H 1.66 Å", "log10_prefactor": 14.2}, {"step": "2 H* → H2*, with no saddle by assumption", "times": "7", "note": "Many starts of H2* fell apart as they relaxed on the learned potential PET-MAD, so the simulation lets it split and rejoin with no saddle, beside any path that has one. DFT didn't test that.", "reaction_energy_eV": {"rev-vdW-DF2": 0.81, "r²SCAN+rVV10": 0.94, "optB88-vdW": 0.78, "RPBE": 0.78}}, {"step": "H2* → H2(g)", "times": "7", "rev-vdW-DF2": [0.29, 0.29, 11.6, 12.0, 12.3], "r²SCAN+rVV10": [0.34, 0.34, 11.0, 11.6, 11.9], "optB88-vdW": [0.22, 0.22, 12.4, 12.7, 12.9], "RPBE": [0.02, 0.02, 13.0, 13.1, 13.1], "log10_prefactor": 14.6}, {"step": "Co* → Co(s)", "reaction_energy_eV": {"rev-vdW-DF2": -1.03, "r²SCAN+rVV10": -0.95, "optB88-vdW": -0.98, "RPBE": -0.94}}]}, {"dose": "HCHO", "sum": "3 HCHO(g) + 6 C* → 3 C2H2(g) + 3 CO(g)", "steps": [{"step": "HCHO(g) → HCHO*", "times": "3", "rev-vdW-DF2": [-1.11, 0.0, 5.2, 5.1, 5.1], "r²SCAN+rVV10": [-1.34, 0.0, 5.2, 5.1, 5.1], "optB88-vdW": [-1.03, 0.0, 5.2, 5.1, 5.1], "RPBE": [-0.25, 0.0, 3.3, 3.0, 2.8]}, {"step": "HCHO* → CH2* + O*", "times": "3", "rev-vdW-DF2": [-0.72, 0.66, 6.4, 7.5, 8.4], "r²SCAN+rVV10": [-0.55, 0.71, 5.8, 7.1, 8.0], "optB88-vdW": [-0.73, 0.66, 6.4, 7.5, 8.4], "RPBE": [-0.59, 0.75, 5.4, 6.7, 7.7], "bonds_at_the_saddle": "C–O 1.81 Å", "log10_prefactor": 13.3}, {"step": "CH2* → CH* + H*", "times": "3", "values": "as above"}, {"step": "CH* + C* → CHC*", "times": "3", "rev-vdW-DF2": [-0.49, 0.87, 3.9, 5.5, 6.7], "r²SCAN+rVV10": [-1.23, 0.61, 6.6, 7.8, 8.6], "optB88-vdW": [-0.47, 0.9, 3.6, 5.3, 6.5], "RPBE": [-0.66, 0.82, 4.4, 6.0, 7.0], "bonds_at_the_saddle": "C–C 1.91 Å", "log10_prefactor": 13.1}, {"step": "CHC* + H* → C2H2*", "times": "3", "rev-vdW-DF2": [-0.25, 0.68, 6.4, 7.6, 8.5], "r²SCAN+rVV10": [-0.32, 0.85, 4.6, 6.2, 7.3], "optB88-vdW": [-0.28, 0.7, 6.2, 7.5, 8.4], "RPBE": [-0.34, 0.73, 5.9, 7.2, 8.2], "bonds_at_the_saddle": "C–H 1.68 Å", "log10_prefactor": 13.6}, {"step": "C2H2* → C2H2(g)", "times": "3", "rev-vdW-DF2": [2.94, 2.94, -14.1, -8.7, -4.9], "r²SCAN+rVV10": [3.12, 3.12, -15.9, -10.2, -6.2], "optB88-vdW": [2.76, 2.76, -12.1, -7.1, -3.5], "RPBE": [2.08, 2.08, -4.8, -1.1, 1.6], "log10_prefactor": 17.2}, {"step": "C* + O* → CO*", "times": "3", "rev-vdW-DF2": [-0.54, 1.74, -5.0, -1.8, 0.5], "r²SCAN+rVV10": [-0.79, 1.6, -3.5, -0.6, 1.5], "optB88-vdW": [-0.55, 1.76, -5.2, -1.9, 0.4], "RPBE": [-0.97, 1.66, -4.1, -1.0, 1.1], "bonds_at_the_saddle": "C–O 1.80 Å", "log10_prefactor": 13.5}, {"step": "CO* → CO(g)", "times": "3", "values": "as above"}]}]}, "competing_reactions": {"fastest_steps_of_each_reactant_and_ligand": {"Co(acac)2*": [{"step": "Co(acac)2* → Co(CH3C(O)CHC(CH2)O)(acac)* + H*", "values": "as above"}, {"step": "Co(acac)2* → Co(acac)* + acac*", "note": "Its top isn't a converged saddle, but is held where a learned potential's was.", "rev-vdW-DF2": [0.16, 0.1, 2.2, 3.7], "r²SCAN+rVV10": [-0.04, 0.97, 2.6, 4.3, 5.5], "optB88-vdW": [0.28, 1.38, -1.8, 0.7, 2.4], "RPBE": [0.0, 1.44, -2.4, 0.2, 2.0], "log10_prefactor": 12.8}, {"step": "Co(acac)2* + H* → Co(acac)* + Hacac*", "note": "Its top isn't a converged saddle, but is held where a learned potential's was.", "rev-vdW-DF2": [0.85, -3.3, -0.1, 2.2], "r²SCAN+rVV10": [0.94, 1.54, -2.3, 0.8, 2.9], "optB88-vdW": [0.96, 1.66, -3.6, -0.4, 1.9], "RPBE": [0.6, 1.37, -0.5, 2.2, 4.1], "log10_prefactor": 14.3}, {"step": "Co(acac)2* → Co(acac)2(g)", "rev-vdW-DF2": [2.58, 2.58, -6.7, -1.8, 1.6], "r²SCAN+rVV10": [2.63, 2.63, -7.2, -2.3, 1.2], "optB88-vdW": [2.51, 2.51, -6.0, -1.3, 2.0], "RPBE": [-1.26, 0.0, 13.0, 13.1, 13.1], "log10_prefactor": 20.8}], "HCHO*": [{"step": "HCHO* → HCO* + H*", "rev-vdW-DF2": [-0.28, 0.19, 12.0, 12.2, 12.3], "r²SCAN+rVV10": [-0.18, 0.27, 11.2, 11.5, 11.8], "optB88-vdW": [-0.26, 0.23, 11.6, 11.9, 12.1], "RPBE": [-0.24, 0.23, 11.6, 11.9, 12.1], "bonds_at_the_saddle": "C–H 1.54 Å", "log10_prefactor": 13.9}, {"step": "HCHO* → HCHO(g)", "rev-vdW-DF2": [1.11, 1.11, 5.7, 7.7, 9.0], "r²SCAN+rVV10": [1.34, 1.34, 3.2, 5.6, 7.3], "optB88-vdW": [1.03, 1.03, 6.6, 8.4, 9.6], "RPBE": [0.25, 0.25, 13.0, 13.1, 13.1], "log10_prefactor": 17.4}, {"step": "HCHO* → CH2* + O*", "values": "as above"}], "acac*": [{"step": "acac* → CH3C(O)CHC(CH2)O* + H*", "rev-vdW-DF2": [-0.12, 0.85, 5.8, 7.1, 8.1], "r²SCAN+rVV10": [-0.06, 0.93, 4.9, 6.4, 7.5], "optB88-vdW": [0.0, 0.94, 4.8, 6.3, 7.4], "RPBE": [0.15, 1.02, 3.9, 5.6, 6.8], "bonds_at_the_saddle": "C–H 1.54 Å", "log10_prefactor": 14.6}]}, "the_precursor_alone": {"about": "One dose and purge of the precursor on the clean face at 400 °C, in rev-vdW-DF2's simulation.", "gases_given_off_less_taken_up_per_nm2": {"H2(g)": 16, "CO(g)": 9.0, "Co(acac)2(g)": -2.3, "CO2(g)": 0.14}, "left_on_each_nm2": {"C*": 14}, "one_of_its_routes": "Co(acac)2(g) → Co(s) + 4 CO(g) + 7 H2(g) + 6 C*", "steps": [{"step": "Co(acac)2(g) → Co(acac)2*", "values": "as above"}, {"step": "Co(acac)2* → Co(CH3C(O)CHC(CH2)O)(acac)* + H*", "values": "as above"}, {"step": "Co(CH3C(O)CHC(CH2)O)(acac)* → Co(acac)* + CH3C(O)CHC(CH2)O*", "values": "as above"}, {"step": "Co(acac)* → Co(CH3C(O)CHC(CH2)O)* + H*", "values": "as above"}, {"step": "Co(CH3C(O)CHC(CH2)O)* → Co* + CH3C(O)CHC(CH2)O*", "values": "as above"}, {"step": "CH3C(O)CHC(CH2)O* → CH2C(O)CHC(CH2)O* + H*", "times": "2", "values": "as above"}, {"step": "CH2C(O)CHC(CH2)O* → CH2C(O)CHC(CH)O* + H*", "times": "2", "values": "as above"}, {"step": "CH2C(O)CHC(CH)O* → CH2C(O)CHC(C)O* + H*", "times": "2", "values": "as above"}, {"step": "CH2C(O)CHC(C)O* → CC(O)CHCO* + CH2*", "times": "2", "values": "as above"}, {"step": "CC(O)CHCO* → OCCHCO* + C*", "times": "2", "values": "as above"}, {"step": "OCCHCO* → CHCO* + CO*", "times": "2", "values": "as above"}, {"step": "CHCO* → CO* + CH*", "times": "2", "values": "as above"}, {"step": "CO* → CO(g)", "times": "4", "values": "as above"}, {"step": "CH2* → CH* + H*", "times": "2", "values": "as above"}, {"step": "CH* → C* + H*", "times": "4", "values": "as above"}, {"step": "2 H* → H2*, with no saddle by assumption", "times": "7", "values": "as above"}, {"step": "H2* → H2(g)", "times": "7", "values": "as above"}, {"step": "Co* → Co(s)", "values": "as above"}]}, "by_thermodynamics": {"about": "Each reactant's most favourable overall reaction by itself or with the film, whatever its rate, among the calculated solids and this network's gases, by rev-vdW-DF2's free energy at 300 °C.", "Co(acac)2": {"reaction": "Co(acac)2(g) → Co(s) + 9/2 C(s) + 2 CO2(g) + 7/2 CH4(g)", "electronic energy, and free energy at 200, 300 and 400 °C with each gas at 1 bar, in eV": {"rev-vdW-DF2": [-2.98, -6.06, -6.64, -7.2], "r²SCAN+rVV10": [-2.51, -5.58, -6.16, -6.72], "optB88-vdW": [-2.88, -5.96, -6.53, -7.1], "RPBE": [-3.25, -6.33, -6.91, -7.47]}, "agreement": "The functionals agree on the sign at 300 °C, where they differ by up to 0.75 eV, or 11% of its mean size."}, "HCHO": {"reaction": "HCHO(g) → 1/2 CO2(g) + 1/2 CH4(g)", "electronic energy, and free energy at 200, 300 and 400 °C with each gas at 1 bar, in eV": {"rev-vdW-DF2": [-1.35, -1.19, -1.17], "r²SCAN+rVV10": [-1.45, -1.31, -1.29, -1.28], "optB88-vdW": [-1.33, -1.19, -1.17, -1.15], "RPBE": [-1.36, -1.22, -1.19]}}}, "decomposition_in_the_gas": {"method": "Single points in Gaussian bases in our DFT code, on PBE0-D3(BJ) structures, for the single steps that a search with the learned potential OrbMol-v2 found likeliest. Saddles have transition-state theory's rates, and bonds that break without one a ceiling, from rejoining at every collision. The rates are for 10 Pa of the vapour in 100 Pa of N2, and are forward ones alone, so less is lost where the products rejoin. Surfaces, chains and routes of several steps aren't counted, and can be far faster. Against 5 measured rates of silanes' and aluminium alkyls' eliminations at high pressure, the rates were off by a mean factor of 18.1 in ωB97M-V, 19.8 in PBE0-D3(BJ) and 86.0 in r²SCAN-D4. As free-energy barriers, in ωB97M-V, 8 differences between them of over 0.2 eV (0.68 on average) were 29% off, and 100% had the right sign. So ωB97M-V missed our pass mark (tenfold, with differences under 50% off and 85% right in sign). No transition metal's rate was checked, nor the slowing at low pressure. These rates aren't in the simulation.", "Co(acac)2": {"fastest_at_400_°C": "Co(acac)2 → Co(acac)(CH3) + CH3C(O)CHCO", "log10 of a ceiling on the calculated channels' forward rate per second at 200, 300 and 400 °C": {"ωB97M-V": [-13.3, -8.4, -4.9], "PBE0-D3(BJ)": [-13.6, -8.6, -5.1], "r²SCAN-D4": [-11.6, -6.2, -3.0], "ωB97M(2)": [-12.9, -8.0, -4.6]}}, "HCHO": {"fastest_at_400_°C": "HCHO → CO + H2", "log10 of the calculated channels' forward rate per second at 200, 300 and 400 °C": {"ωB97M-V": [-27.2, -20.6, -16.0], "PBE0-D3(BJ)": [-26.6, -20.1, -15.5], "r²SCAN-D4": [-25.1, -18.9, -14.5], "ωB97M(2)": [-28.1, -21.3, -16.5], "CCSD(T)": [-27.1, -20.5, -15.9]}}}}, "simulated_growth": {"about": "Simulated every 25 °C. Growth is the metal's atoms a nm² in the last cycle, and counts from 0.15. It's unlimited, as in chemical vapour deposition, if it's over 30 or if a dose of the precursor by itself still deposits over a quarter as much after 200 to 1,900 s of it, on the shared steps, which lack any traps or routes that this cycle's add. That deposit may then still be changing, by tenfold or more. What one reactant deposits otherwise is named at about that share, and etching is a net loss of the metal. Such rates assume an endless supply of gas. Self-limited growth needn't be saturated, since the cycle may clear the residues that stop a reactant by itself. A window is where growth is self-limited, the metal's share of the deposit is within 9 at.% of the film's, the precursor doesn't go on depositing with its residues, and no foreign solid is named. One is named only if it's favoured at the end of every dose (in unlimited growth, of the precursor's), among the elements and the incomplete set of compounds, nearly all binary, that were calculated. The face also has to hold over one atom a nm² of each of its foreign elements, even if only in whole ligands, so a solid may be favoured within a window too. Of several, the one that gains most for each of its atoms is named, though another may be more stable. All four functionals put every checked deposition from a halide, a carbonyl or RuO4 too far uphill, by about half of its enthalpy's mean size, so a lack of growth, or etching, may be false even where they agree.", "doubt": "With no Hubbard U, rev-vdW-DF2 forms CoO from its elements with a static energy of -1.58 eV, 32% less in size than r²SCAN+rVV10's -2.33, so it may miss an oxide. The precursor's carbon has no sink in the model's main runs, so any that stays shuts the face, and limits the growth by assumption. A lack of deposition by the precursor alone, or a window's upper end, is therefore no sign that it's stable. In the other limit, if its carbon can also become graphite with no barrier, which may be too easy, the precursor alone first goes on depositing at 150 °C in rev-vdW-DF2. Only bare C atoms and chains become graphite, so any other fragments can jam the face, and delay that by over 100 K. Each functional takes free Co(acac)2 at its own lowest spin, with 1 unpaired electron in rev-vdW-DF2, but 3 in r²SCAN+rVV10. On the face they all began from rev-vdW-DF2's spin, so one that favours another may bind it too weakly, by up to several tenths of an eV. Near or below the simulated amounts of C*, DFT's layers rebuild the face or react, so their saturation is unsure, and a real face may go on reacting.", "rev-vdW-DF2": {"outcomes": {"50 to 375 °C": "no growth of Co, with solid C favoured", "400 to 550 °C": "self-limited growth, with solid C favoured", "575 to 625 °C": "no growth of Co, with solid C favoured", "650 °C": "self-limited growth, with solid C favoured"}, "°C": [100, 150, 200, 250, 300, 350, 400], "Co in a cycle": [0, 0.055, 0.1, 0, 0, 0.011, 0.39], "Co from the precursor alone, with no sink for its carbon": [0, 0, 0, 0, 0, 0, 0], "Co from the precursor alone, if its residues can form solids, and its carbon graphite, with no barrier": [0, 0.22, 7.0, 100, 940, 5800, 26000], "C left in broken ligands by its first dose": [12, 12, 14, 14, 14, 14, 14], "at_375_°C_where_the_cycles_give_no_growth": {"left_on_each_nm2": {"C*": 13, "O*": 3.9, "C2*": 0.1}, "most_limiting_step": "C* + O* → CO*, in the dose and purge of HCHO. Its barrier on the bare face is 1.74 eV. Made ten times faster both ways, it raises the growth a few cycles later from 0.13 to 0.48, the most of 31 tried that pile up no residue. Over the last 20 of 200 more cycles the mean growth is 0.48 with that haste, and 0.13 without."}}, "r²SCAN+rVV10": {"outcomes": {"50 to 650 °C": "no growth of Co, with solid C favoured"}, "°C": [100, 150, 200, 250, 300, 350, 400], "Co in a cycle": [0, 0, 0.035, 0.05, 0, 0, 0], "Co from the precursor alone, with no sink for its carbon": [0, 0, 0, 0, 0, 0, 0], "Co from the precursor alone, if its residues can form solids, and its carbon graphite, with no barrier": [0, 0.0071, 0.5, 5.6, 33, 21, 8.0], "C left in broken ligands by its first dose": [12, 12, 13, 12, 12, 11, 9.0], "at_400_°C_where_the_cycles_give_no_growth": {"left_on_each_nm2": {"CHCC*": 4.2, "C*": 0.92, "O*": 0.85, "C2*": 0.63}}}, "optB88-vdW": {"outcomes": {"50 to 150 °C": "no growth of Co, with solid C favoured", "175 to 225 °C": "self-limited growth, with solid C favoured", "250 to 375 °C": "no growth of Co, with solid C favoured", "400 to 650 °C": "self-limited growth, with solid C favoured"}, "°C": [100, 150, 200, 250, 300, 350, 400], "Co in a cycle": [0, 0.1, 0.24, 0.029, 0, 0.012, 0.4], "Co from the precursor alone, with no sink for its carbon": [0, 0, 0, 0, 0, 0, 0], "Co from the precursor alone, if its residues can form solids, and its carbon graphite, with no barrier": [0.017, 0.68, 18, 220, 1300, 1200, 58], "C left in broken ligands by its first dose": [11, 11, 14, 14, 13, 13, 14], "at_150_°C_where_the_cycles_give_no_growth": {"left_on_each_nm2": {"C*": 5.3, "O*": 4.7, "CHCC*": 1.7, "CHC*": 0.89}, "most_limiting_step": "CH3CCH* → CH3CCH(g), in the dose and purge of HCHO. Its barrier on the bare face is 2.65 eV. Made ten times faster both ways, it raises the growth a few cycles later from 0.1 to 0.21, the most of 30 tried that pile up no residue. Over the last 20 of 200 more cycles the mean growth is 0.21 with that haste, and 0.1 without."}}, "RPBE": {"outcomes": {"50 to 75 °C": "no growth of Co, with solid C favoured", "100 to 650 °C": "no growth of Co"}, "°C": [100, 150, 200, 250, 300, 350, 400], "Co in a cycle": [0, 0, 0, 0, 0, 0, 0], "Co from the precursor alone, with no sink for its carbon": [0, 0, 0, 0, 0, 0, 0], "Co from the precursor alone, if its residues can form solids, and its carbon graphite, with no barrier": [0, 0, 0, 0, 0, 0, 0], "C left in broken ligands by its first dose": [0, 0, 0, 0, 0, 0, 0], "at_400_°C_where_the_cycles_give_no_growth": {"left_on_each_nm2": {"O*": 0.79, "C*": 0.074}}}, "rev-vdW-DF2, if every adsorbate crowds every other": {"50 to 225 °C": "no growth of Co, with solid C favoured", "250 to 325 °C": "self-limited growth, with solid C favoured", "350 to 525 °C": "no growth of Co, with solid C favoured", "550 to 650 °C": "self-limited growth, with solid C favoured"}}, "one_simulated_cycle": {"about": "Cycle 3 of rev-vdW-DF2's simulation at 400 °C, on each nm². Only the largest amounts are given.", "doses": [{"dose": "Co(acac)2", "gases_given_off_less_taken_up": {"CO(g)": 2.9, "H2(g)": 2.8, "Co(acac)2(g)": -0.39, "CO2(g)": 0.0074}, "left_after_its_purge": {"C*": 13, "O*": 1.1, "C2*": 0.12}}, {"dose": "HCHO", "gases_given_off_less_taken_up": {"HCHO(g)": -22000, "H2(g)": 22000, "CO(g)": 22000, "CO2(g)": 21, "C2H2(g)": 11, "CH3CCH(g)": 0.38, "H2O(g)": 0.13}, "left_after_its_purge": {"C*": 12, "O*": 2.4, "C2*": 0.11}}]}, "simulated_window_up_to_400_°C": {"rev-vdW-DF2": "none", "r²SCAN+rVV10": "none", "optB88-vdW": "none", "RPBE": "none", "agreement": "No functional has one.", "rev-vdW-DF2, if every adsorbate crowds every other": "none", "self-limited growth, without the window's other conditions": {"rev-vdW-DF2": "400 °C", "r²SCAN+rVV10": "none", "optB88-vdW": "175 to 225 and 400 °C", "RPBE": "none"}}}